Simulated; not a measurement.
{"formula": "Cd2GeSiP4", "space_group": "I-4", "property": "point defect", "of": {"defect": "Al on Ge's site"}, "method": {"name": "HSE06 supercell at one k-point, with the atoms held where r²SCAN left them after a search in PBEsol, and corrected for its size", "program": "VASP 6.6.1, with our DFT code for the band gap and the permittivities, and pydefect 0.10.1 for the correction", "known_error": "Only two deep acceptors' levels were checked, which were 0.06 and 0.13 eV deeper than measured."}, "notes": ["Charges from +1 to −1 were calculated, in a supercell of 48 atoms whose images lie 10.5 Å apart. There, at one mean-value k-point, away from Γ, VASP relaxed nine defect structures with PBEsol, and then, with r²SCAN, the best at each charge that the defect held. A relaxation stops, often at its first step in the second functional, once it is predicted to gain under 4 meV more in the first or 8 meV in the second, and that gain is counted. One that runs out of steps may have up to 50 meV left. The size correction (after Kumagai and Oba) uses a static permittivity of 12.5 to 12.8 by axis.", "This Al has no valence electron left to give once the defect's charge is −1, so at +1 the further holes are on the host's atoms. Only the nearest neighbours are listed, so longer bonds may be left out.", "The remaining notes are on the crystal's structure and ground state.", "The gap in r²SCAN is typically 20 to 30% too narrow, by our tests."], "caution": "Some of these results are doubtful; see the notes after them.", "values": {"host_band_gap_eV": 2.08, "stable_charges": [1, -1], "further_charges_may_be_stable": true, "transition_levels": [{"charges": "+1/-1", "above_valence_band_eV": 0.08, "below_conduction_band_eV": 2.01}]}, "structure": {"cell": {"a": 5.728, "c": 10.65}, "sites": [["Cd", "2a", 0, 0, 0], ["Cd", "2c", 0, 0.5, 0.25], ["Ge", "2b", 0, 0, 0.5], ["Si", "2d", 0, 0.5, 0.75], ["P", "8g", 0.2101, 0.2561, 0.628]], "relaxed_in": "r²SCAN", "starting_structure": "a calculated one from the Open Quantum Materials Database"}, "ground_state": {"method": "r²SCAN", "program": "our DFT code", "energy_above_hull_meV_per_atom": 0, "magnetic_order": "none"}, "notes_on_the_results": {"notes": ["VASP then ran HSE06 on three of the defect's structures and on the perfect cell, with the atoms held. Those are the states that were stable in r²SCAN or might become so, and the hybrid hasn't tested any other charge. The valence-band top is the perfect cell's highest level, moved by r²SCAN's step from its k-point to the true top, and the gap of 2.1 eV is HSE06's by our DFT code.", "As the Fermi level rises through the gap, the defect's charge goes from +1 to −1. (+1/−1) lies 0.08 eV above the valence-band top and 2.01 eV below the conduction-band bottom. It takes more than one electron at once, but there the charge 0 lies 0.01 eV higher, so near that a negative U isn't shown.", "Counting from the valence-band top, the study from r²SCAN's energies, in the same gap, has (0/−1) shallow, about 0.032 eV from the valence-band top by a hydrogen-like model.", "At a charge of −1, it has 4 P at 2.34 Å, where Ge had 4 P at 2.34 Å. At a charge of +1, it has 4 P at 2.27 to 2.38 Å, where Ge had 4 P at 2.34 Å, and lies 0.4 Å off the site, and 2 P atoms have moved 0.8 Å off their sites, and two P have formed a bond of 2.27 Å.", "The level (+1/−1) lies so near the valence-band top that the charge +1 may not be stable."]}, "run_times": {"this_property": ["Our DFT code, r²SCAN single point (8 atoms, 4×4×4 k-mesh): 10 s on 4 vCPUs (AMD EPYC).", "Our DFT code, HSE06 single point with band energies (8 atoms, 4×4×4 k-mesh, bands at 1 k-point): 28 s on 16 vCPUs (AMD EPYC).", "Our DFT code, r²SCAN single point with band energies (8 atoms, 5×5×5 k-mesh, bands at 4 k-points): 7 s on 4 vCPUs (AMD EPYC).", "Our DFT code, r²SCAN DFPT Γ-point phonons, permittivity and Born charges with their ground state (8 atoms, 5×5×5 k-mesh, further k-points of its own for the field's response): 30 s on 16 vCPUs (AMD EPYC).", "pydefect, finite-size charge corrections, 10 runs: 2 to 3 s each on 4 vCPUs, summing to 22 s.", "Its runs, timed or not, include those on the perfect crystal, and the semilocal search for the defect's structures."]}}